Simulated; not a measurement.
{"series": "on α-cristobalite SiO₂(101) with 4.9 single silanols per nm²: first HfL₄ binds at O–H and loses L as HL; and in this step the grafted group loses L as HL to another O–H", "what_changes": "the ligand L", "about": "These values are gathered from the members' own records, and the series may have further members that aren't given here. A pair of members is compared in the methods that have both. The methods disagree on it if two put it in opposite orders, each by more than any stated margin, and it's otherwise too close to tell if one is within that margin. Signs are counted likewise. A percentage is null where the mean size is within the margin. Agreement between methods doesn't show that they're right.", "quantities": [{"quantity": "the barrier from the lowest earlier minimum on the surface to the saddle, in eV", "methods_and_checks": ["Plane-wave PAW DFT on slabs in the DFT code, with no zero-point terms. A learned potential proposed the structures, r²SCAN+rVV10 converged them, and any other method is a single point on those. This sort of step missed our check against measurements. Against 4 measured apparent activation energies, of silanes with silica's OH and of water with Al–CH₃, with zero-point terms added, r²SCAN+rVV10 was off by 0.27 eV on average (31% of their mean size), and too low in 2. On the same structures the error was 0.26 eV (30%) in HSE06-D3(BJ), 0.28 eV (33%) in rev-vdW-DF2, 0.48 eV (56%) in RPBE. Of 5 differences over 0.3 eV between those cases, r²SCAN+rVV10 had the right sign in 3, and was off by 0.45 eV (55%) on average. One reference was measured in supercritical CO₂, and one is our slope through two measured rates. No barrier of a metal precursor, or on a nitride, was checked. As a rough test of energies, one molecule's ligand exchanges in r²SCAN+rVV10 released this share of a whole cycle's measured heat, which includes the film's condensation: 72% for Al₂O₃. RPBE has no dispersion term, so can put a state that dispersion binds, as it does a large adsorbed molecule, far too high. The methods' agreement is therefore also counted without it."], "members": [{"member": "Cl", "r²SCAN+rVV10": 0.69, "HSE06-D3(BJ)": 0.71, "rev-vdW-DF2": 0.62, "RPBE": 0.62, "ωB97M-V": 0.81}, {"member": "NEtMe", "r²SCAN+rVV10": 0.03, "HSE06-D3(BJ)": 0.05, "rev-vdW-DF2": 0.05, "RPBE": 0.08, "ωB97M-V": 0.07}], "agreement": {"margin": 0.03, "all methods but RPBE": {"on_each_member's_sign": {"agree": 1, "disagree": 0, "too_close_to_tell": 1}, "on_each_pair's_order": {"agree": 1, "disagree": 0}}, "all methods": {"on_each_member's_sign": {"agree": 1, "disagree": 0, "too_close_to_tell": 1}, "on_each_pair's_order": {"agree": 1, "disagree": 0}}, "HSE06-D3(BJ) against r²SCAN+rVV10": {"on_each_member's_sign": {"agree": 1, "disagree": 0, "too_close_to_tell": 1}, "on_each_pair's_order": {"agree": 1, "disagree": 0}, "mean_difference": 0.02, "mean_absolute_difference_as_percent_of_the_mean_size": 5.6, "mean_absolute_difference_in_changes_between_members_as_percent_of_their_mean_size": 0.0}, "rev-vdW-DF2 against r²SCAN+rVV10": {"on_each_member's_sign": {"agree": 1, "disagree": 0, "too_close_to_tell": 1}, "on_each_pair's_order": {"agree": 1, "disagree": 0}, "mean_difference": -0.025, "mean_absolute_difference_as_percent_of_the_mean_size": 12.5, "mean_absolute_difference_in_changes_between_members_as_percent_of_their_mean_size": 13.6}, "ωB97M-V against r²SCAN+rVV10": {"on_each_member's_sign": {"agree": 1, "disagree": 0, "too_close_to_tell": 1}, "on_each_pair's_order": {"agree": 1, "disagree": 0}, "mean_difference": 0.08, "mean_absolute_difference_as_percent_of_the_mean_size": 22.2, "mean_absolute_difference_in_changes_between_members_as_percent_of_their_mean_size": 12.1}, "RPBE against r²SCAN+rVV10": {"on_each_member's_sign": {"agree": 1, "disagree": 0, "too_close_to_tell": 1}, "on_each_pair's_order": {"agree": 1, "disagree": 0}, "mean_difference": -0.01, "mean_absolute_difference_as_percent_of_the_mean_size": 16.7, "mean_absolute_difference_in_changes_between_members_as_percent_of_their_mean_size": 18.2}}}, {"quantity": "the largest rise on the whole way from the reactants to the products, any desorption included, in eV", "methods_and_checks": ["Plane-wave PAW DFT on slabs in the DFT code, with no zero-point terms. A learned potential proposed the structures, r²SCAN+rVV10 converged them, and any other method is a single point on those. This sort of step missed our check against measurements. Against 4 measured apparent activation energies, of silanes with silica's OH and of water with Al–CH₃, with zero-point terms added, r²SCAN+rVV10 was off by 0.27 eV on average (31% of their mean size), and too low in 2. On the same structures the error was 0.26 eV (30%) in HSE06-D3(BJ), 0.28 eV (33%) in rev-vdW-DF2, 0.48 eV (56%) in RPBE. Of 5 differences over 0.3 eV between those cases, r²SCAN+rVV10 had the right sign in 3, and was off by 0.45 eV (55%) on average. One reference was measured in supercritical CO₂, and one is our slope through two measured rates. No barrier of a metal precursor, or on a nitride, was checked. As a rough test of energies, one molecule's ligand exchanges in r²SCAN+rVV10 released this share of a whole cycle's measured heat, which includes the film's condensation: 72% for Al₂O₃. RPBE has no dispersion term, so can put a state that dispersion binds, as it does a large adsorbed molecule, far too high. The methods' agreement is therefore also counted without it."], "members": [{"member": "Cl", "r²SCAN+rVV10": 0.78, "HSE06-D3(BJ)": 0.74, "rev-vdW-DF2": 0.63, "RPBE": 0.62, "ωB97M-V": 0.81}, {"member": "NEtMe", "r²SCAN+rVV10": 0.34, "HSE06-D3(BJ)": 0.21, "rev-vdW-DF2": 0.21, "RPBE": 0.08, "ωB97M-V": 0.42}], "agreement": {"margin": 0.03, "all methods but RPBE": {"on_each_member's_sign": {"agree": 2, "disagree": 0}, "on_each_pair's_order": {"agree": 1, "disagree": 0}}, "all methods": {"on_each_member's_sign": {"agree": 2, "disagree": 0}, "on_each_pair's_order": {"agree": 1, "disagree": 0}}, "HSE06-D3(BJ) against r²SCAN+rVV10": {"on_each_member's_sign": {"agree": 2, "disagree": 0}, "on_each_pair's_order": {"agree": 1, "disagree": 0}, "mean_difference": -0.085, "mean_absolute_difference_as_percent_of_the_mean_size": 15.2, "mean_absolute_difference_in_changes_between_members_as_percent_of_their_mean_size": 20.5}, "rev-vdW-DF2 against r²SCAN+rVV10": {"on_each_member's_sign": {"agree": 2, "disagree": 0}, "on_each_pair's_order": {"agree": 1, "disagree": 0}, "mean_difference": -0.14, "mean_absolute_difference_as_percent_of_the_mean_size": 25.0, "mean_absolute_difference_in_changes_between_members_as_percent_of_their_mean_size": 4.5}, "ωB97M-V against r²SCAN+rVV10": {"on_each_member's_sign": {"agree": 2, "disagree": 0}, "on_each_pair's_order": {"agree": 1, "disagree": 0}, "mean_difference": 0.055, "mean_absolute_difference_as_percent_of_the_mean_size": 9.8, "mean_absolute_difference_in_changes_between_members_as_percent_of_their_mean_size": 11.4}, "RPBE against r²SCAN+rVV10": {"on_each_member's_sign": {"agree": 2, "disagree": 0}, "on_each_pair's_order": {"agree": 1, "disagree": 0}, "mean_difference": -0.21, "mean_absolute_difference_as_percent_of_the_mean_size": 37.5, "mean_absolute_difference_in_changes_between_members_as_percent_of_their_mean_size": 22.7}}}, {"quantity": "the reaction energy, in eV", "methods_and_checks": ["Plane-wave PAW DFT on slabs in the DFT code, with no zero-point terms. A learned potential proposed the structures, r²SCAN+rVV10 converged them, and any other method is a single point on those. This sort of step missed our check against measurements. Against 4 measured apparent activation energies, of silanes with silica's OH and of water with Al–CH₃, with zero-point terms added, r²SCAN+rVV10 was off by 0.27 eV on average (31% of their mean size), and too low in 2. On the same structures the error was 0.26 eV (30%) in HSE06-D3(BJ), 0.28 eV (33%) in rev-vdW-DF2, 0.48 eV (56%) in RPBE. Of 5 differences over 0.3 eV between those cases, r²SCAN+rVV10 had the right sign in 3, and was off by 0.45 eV (55%) on average. One reference was measured in supercritical CO₂, and one is our slope through two measured rates. No barrier of a metal precursor, or on a nitride, was checked. As a rough test of energies, one molecule's ligand exchanges in r²SCAN+rVV10 released this share of a whole cycle's measured heat, which includes the film's condensation: 72% for Al₂O₃. RPBE has no dispersion term, so can put a state that dispersion binds, as it does a large adsorbed molecule, far too high. The methods' agreement is therefore also counted without it."], "members": [{"member": "Cl", "r²SCAN+rVV10": 0.78, "HSE06-D3(BJ)": 0.74, "rev-vdW-DF2": 0.63, "RPBE": 0.22, "ωB97M-V": 0.76}, {"member": "NEtMe", "r²SCAN+rVV10": -0.28, "HSE06-D3(BJ)": -0.35, "rev-vdW-DF2": -0.35, "RPBE": -1.35, "ωB97M-V": -0.26}], "agreement": {"margin": 0.03, "all methods but RPBE": {"on_each_member's_sign": {"agree": 2, "disagree": 0}, "on_each_pair's_order": {"agree": 1, "disagree": 0}}, "all methods": {"on_each_member's_sign": {"agree": 2, "disagree": 0}, "on_each_pair's_order": {"agree": 1, "disagree": 0}}, "HSE06-D3(BJ) against r²SCAN+rVV10": {"on_each_member's_sign": {"agree": 2, "disagree": 0}, "on_each_pair's_order": {"agree": 1, "disagree": 0}, "mean_difference": -0.055, "mean_absolute_difference_as_percent_of_the_mean_size": 10.4, "mean_absolute_difference_in_changes_between_members_as_percent_of_their_mean_size": 2.8}, "rev-vdW-DF2 against r²SCAN+rVV10": {"on_each_member's_sign": {"agree": 2, "disagree": 0}, "on_each_pair's_order": {"agree": 1, "disagree": 0}, "mean_difference": -0.11, "mean_absolute_difference_as_percent_of_the_mean_size": 20.8, "mean_absolute_difference_in_changes_between_members_as_percent_of_their_mean_size": 7.5}, "ωB97M-V against r²SCAN+rVV10": {"on_each_member's_sign": {"agree": 2, "disagree": 0}, "on_each_pair's_order": {"agree": 1, "disagree": 0}, "mean_difference": 0.0, "mean_absolute_difference_as_percent_of_the_mean_size": 3.8, "mean_absolute_difference_in_changes_between_members_as_percent_of_their_mean_size": 3.8}, "RPBE against r²SCAN+rVV10": {"on_each_member's_sign": {"agree": 2, "disagree": 0}, "on_each_pair's_order": {"agree": 1, "disagree": 0}, "mean_difference": -0.815, "mean_absolute_difference_as_percent_of_the_mean_size": 153.8, "mean_absolute_difference_in_changes_between_members_as_percent_of_their_mean_size": 48.1}}}]}